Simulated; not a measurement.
{"material": "amorphous SiO₂/largely crystalline HfO₂ with an oxide layer of 50% In and 50% Nd", "family": "dipole layers between amorphous silica and largely crystalline hafnia", "design": {"dopant": "Nd", "codopant": "In", "share": 50}, "added_cations_1e14_per_cm2": {"In": 3.63, "Nd": 3.63}, "method": "Learned potentials made this structure. NEP89 quenched the two films, and PET-MAD relaxed them, and then, with every mass set to 25 u, melted the middle of the stack at 5000 K, held it at 3200 K for 4.5 ps, cooled it to 1400 K in 9 ps and then to 100 K, and relaxed it. r²SCAN in our DFT code at 500 eV (PAW, Γ point, dipole correction) then relaxed it for up to 12 steps, towards 0.12 eV/Å. Atoms tagged 0 stayed where the potentials put them, and those tagged 2 moved as one body. The undoped stacks' and crystalline oxides' values were calculated beforehand in our DFT code, with the same PAW files. A threshold shift is the vacuum step of a blank, which is the same stack with a layer of HfO₂, less this stack's. The learned potential is poor for open 4f shells, so it melted La in place of Nd, and only the DFT relaxation tells the two apart. There Nd is trivalent, with its 4f electrons held in the core, so their levels are left out of the gap.", "check_against_measurements": "This method missed its check: for six elements, differences between mean shifts were 0.32 V off, where 0.25 was allowed and predicting no change gives 0.44. That supports a large change's direction, and not its size. The other quantities are unchecked. No measured shift was compared for In. No measured shift was compared for Nd.", "limits": "There is no silicon channel, gate metal or fixed charge, and the layer was put at the interface by hand. The potentials have no explicit long-range electrostatics. PET-MAD's energies favour large dipoles more than r²SCAN's do, so it probably exaggerates differences between layers. The slab's free faces can set its gap. The melt's height is fixed by an assumed volume for each oxide, which the added thickness mostly repeats.", "note": "This is one small glass. Its step scatters from glass to glass by 0.6 to 1.2 V, depending on the layer, so only the mean of many is a prediction. A state's shares are as our DFT code divides it among the atoms, and another division would give other shares.", "caution": "Some of these results are doubtful; see the notes after them.", "zero_of_the_shifts": "The blank only adds HfO₂ to HfO₂, which should shift nothing, yet its vacuum step lies 0.26 ± 0.05 V from that of the stack with no layer, for an unknown cause. So the zero of these shifts is unsure by about that much, and those from the blank were mostly more negative than the measured ones.", "threshold_shift_of_all_cells_V": {"mean": -0.443, "standard_error": 0.072, "cells": 127, "mean_from_the_stack_with_no_layer": -0.181}, "r2SCAN": {"vacuum_step_hafnia_less_silica_eV": -0.365, "slab_gap_eV": 3.457, "highest_filled_state_shares": {"O": 0.95, "Si": 0.0, "Hf": 0.05, "Nd": 0.0, "In": 0.0}, "lowest_empty_state_shares": {"O": 0.57, "Si": 0.08, "Hf": 0.02, "Nd": 0.02, "In": 0.31}, "threshold_shift_V": -0.633, "largest_force_left_eV_per_angstrom": 0.047, "dopants": {"In": {"effective_coordination_number": 4.82, "oxygen_bond_angstrom": 2.14, "share_of_its_oxygens_on_Si": 0.41, "share_of_its_oxygens_on_Hf": 0.53}, "Nd": {"effective_coordination_number": 5.45, "oxygen_bond_angstrom": 2.386, "share_of_its_oxygens_on_Si": 0.35, "share_of_its_oxygens_on_Hf": 0.7}}, "Si_O_Si_bridges": 42, "oxygens_on_one_Si": 12, "O_O_bonds": 0}, "structure_from_the_learned_potentials": {"cell_angstrom": [10.5, 10.5, 29.0], "elements": "O O Si Si Si Si O Si O O O Si O O O O O O O O Si Si Si Si O O O O O O O Si O O O O O O Si O Si O O O Si Si Si Si O O Si Si Si O O O Si O O O O O O Si Si Si O O O O O O Hf O O O Hf O Hf O O Hf Hf O Hf O O O O Hf O Hf Hf O O O O O O O O O O O O O O O O Hf O O Hf Hf O Hf O O O O Hf Hf Hf O Hf Hf Hf Hf O O O O O O Hf O O O O Hf Hf O O Hf Nd O O O O Nd In O Nd O In O O Nd In O O In O O", "tags": "01000011111001110101001001000010001001101101101111101111101100010011000011211122222122212221112211222121211111121222211212121221121122211211212111111111111111111111", "positions_angstrom": [[1.488, 1.186, 7.114], [3.805, 1.58, 10.156], [5.208, 3.607, 6.458], [2.001, 6.512, 8.679], [0.108, 1.765, 7.809], [2.524, 10.424, 6.888], [8.551, 2.169, 10.517], [7.392, 8.879, 12.78], [4.835, 2.682, 12.299], [5.757, 9.054, 12.559], [7.552, 9.768, 14.117], [10.142, 4.735, 8.109], [2.964, 9.984, 8.407], [1.902, 7.25, 10.108], [4.619, 9.457, 10.276], [8.46, 4.381, 12.053], [0.076, 7.246, 5.315], [9.728, 7.692, 10.116], [6.92, 10.474, 6.327], [5.675, 6.978, 10.926], [5.449, 0.636, 6.661], [6.545, 5.991, 6.6], [1.628, 4.675, 12.433], [3.738, 6.014, 6.323], [5.057, 3.62, 8.075], [3.814, 0.068, 14.254], [7.717, 6.801, 5.844], [5.443, 2.107, 5.982], [2.614, 6.814, 5.491], [1.752, 9.341, 5.957], [2.823, 5.54, 13.131], [5.653, 4.68, 9.138], [9.348, 0.839, 7.3], [1.266, 7.563, 7.683], [7.919, 9.197, 11.284], [9.539, 5.99, 7.288], [3.376, 6.123, 7.908], [3.479, 7.936, 12.137], [8.338, 3.769, 10.541], [9.103, 8.836, 6.43], [4.861, 8.302, 11.388], [0.394, 1.925, 9.385], [10.342, 3.314, 7.328], [7.684, 7.325, 13.201], [5.67, 3.014, 13.724], [9.23, 7.217, 6.244], [3.931, 3.046, 10.973], [0.72, 8.482, 13.951], [4.403, 4.431, 10.227], [9.201, 4.486, 9.402], [9.975, 1.332, 10.593], [4.172, 0.146, 9.286], [3.3, 7.057, 13.518], [6.793, 4.197, 10.218], [0.613, 5.695, 11.633], [0.564, 8.273, 12.302], [0.546, 7.242, 11.056], [7.96, 9.428, 8.524], [0.082, 1.498, 12.034], [9.864, 10.302, 10.088], [6.523, 4.466, 6.032], [3.907, 4.44, 5.895], [3.986, 0.092, 6.141], [8.828, 9.092, 9.943], [1.427, 7.761, 6.066], [8.323, 10.082, 7.098], [2.437, 3.469, 11.55], [0.818, 3.794, 13.5], [5.176, 6.732, 6.133], [1.083, 5.178, 8.719], [6.45, 5.825, 8.251], [5.37, 0.556, 8.28], [7.313, 1.735, 19.587], [5.651, 0.385, 20.04], [7.402, 4.225, 21.863], [9.525, 1.682, 14.991], [5.79, 9.54, 18.004], [7.532, 5.522, 17.734], [7.402, 8.006, 23.242], [0.407, 6.759, 21.66], [3.902, 4.23, 21.872], [5.653, 5.341, 22.146], [3.9, 8.008, 23.248], [1.823, 7.68, 18.935], [5.652, 0.097, 22.154], [0.402, 4.23, 21.872], [9.152, 1.46, 23.635], [9.071, 2.768, 19.35], [2.151, 1.464, 23.642], [3.902, 2.76, 23.266], [5.652, 1.462, 23.632], [0.374, 6.336, 19.428], [7.496, 6.562, 19.457], [5.724, 2.917, 19.321], [2.152, 9.157, 23.679], [2.152, 3.909, 23.685], [6.049, 4.591, 13.744], [3.892, 2.636, 17.472], [9.148, 3.905, 23.684], [0.405, 9.484, 21.862], [3.894, 1.511, 21.679], [4.244, 8.362, 18.728], [2.151, 6.714, 23.625], [0.218, 5.109, 17.883], [7.401, 1.507, 21.677], [7.404, 0.364, 18.076], [7.062, 2.172, 13.956], [5.639, 5.834, 19.918], [9.132, 0.271, 20.059], [7.697, 0.953, 15.614], [9.104, 5.536, 20.105], [3.89, 6.76, 21.662], [8.989, 9.547, 18.446], [0.404, 8.007, 23.247], [5.654, 9.153, 23.674], [2.152, 0.103, 22.16], [7.402, 9.48, 21.856], [5.737, 0.281, 16.107], [10.09, 7.755, 14.79], [3.9, 9.484, 21.862], [2.438, 9.502, 18.472], [0.402, 2.76, 23.267], [3.973, 1.8, 19.475], [9.153, 6.71, 23.614], [0.363, 1.662, 19.448], [9.152, 5.34, 22.146], [2.152, 5.347, 22.151], [3.742, 6.502, 19.378], [0.427, 10.356, 18.28], [5.655, 3.906, 23.685], [9.489, 7.621, 18.554], [2.254, 10.105, 16.567], [5.65, 6.713, 23.613], [0.404, 1.512, 21.679], [7.402, 2.758, 23.263], [2.14, 5.431, 20.063], [9.123, 10.055, 16.449], [9.151, 9.15, 23.672], [0.201, 2.259, 17.413], [0.435, 0.588, 16.14], [9.154, 0.097, 22.155], [2.081, 2.7, 19.334], [7.4, 6.753, 21.658], [3.787, 1.064, 16.041], [8.259, 6.99, 15.655], [4.679, 7.114, 14.33], [4.693, 2.762, 15.003], [0.772, 10.082, 14.259], [3.76, 5.449, 17.716], [2.042, 1.304, 13.154], [9.247, 3.409, 13.84], [6.262, 8.293, 16.48], [5.643, 4.146, 17.056], [2.135, 7.786, 14.358], [6.703, 5.755, 12.24], [8.917, 4.728, 15.397], [4.081, 0.293, 18.063], [1.989, 3.897, 17.065], [9.062, 3.871, 17.387], [7.454, 2.598, 16.835], [2.266, 0.258, 20.028], [5.254, 9.091, 14.738], [7.189, 8.504, 19.085], [1.977, 1.918, 15.421]]}, "structure_after_r2SCAN": {"cell_angstrom": [10.5, 10.5, 29.0], "elements": "O O Si Si Si Si O Si O O O Si O O O O O O O O Si Si Si Si O O O O O O O Si O O O O O O Si O Si O O O Si Si Si Si O O Si Si Si O O O Si O O O O O O Si Si Si O O O O O O Hf O O O Hf O Hf O O Hf Hf O Hf O O O O Hf O Hf Hf O O O O O O O O O O O O O O O O Hf O O Hf Hf O Hf O O O O Hf Hf Hf O Hf Hf Hf Hf O O O O O O Hf O O O O Hf Hf O O Hf Nd O O O O Nd In O Nd O In O O Nd In O O In O O", "tags": "01000011111001110101001001000010001001101101101111101111101100010011000011211122222122212221112211222121211111121222211212121221121122211211212111111111111111111111", "positions_angstrom": [[1.488, 1.186, 7.114], [3.753, 1.562, 10.101], [5.208, 3.607, 6.458], [2.001, 6.512, 8.679], [0.108, 1.765, 7.809], [2.524, 10.424, 6.888], [8.443, 2.128, 10.338], [7.385, 8.825, 12.719], [4.738, 2.652, 12.217], [5.748, 8.964, 12.487], [7.561, 9.8, 13.956], [10.142, 4.735, 8.109], [2.964, 9.984, 8.407], [1.893, 7.24, 10.098], [4.649, 9.434, 10.224], [8.442, 4.332, 11.97], [0.076, 7.246, 5.315], [9.726, 7.657, 10.009], [6.92, 10.474, 6.327], [5.687, 6.914, 10.833], [5.449, 0.636, 6.661], [6.545, 5.991, 6.6], [1.579, 4.636, 12.322], [3.738, 6.014, 6.323], [5.057, 3.62, 8.075], [3.705, 0.086, 13.998], [7.717, 6.801, 5.844], [5.443, 2.107, 5.982], [2.614, 6.814, 5.491], [1.752, 9.341, 5.957], [2.792, 5.509, 12.953], [5.653, 4.68, 9.138], [9.348, 0.839, 7.3], [1.266, 7.563, 7.683], [7.878, 9.084, 11.206], [9.539, 5.99, 7.288], [3.376, 6.123, 7.908], [3.476, 7.888, 12.004], [8.298, 3.733, 10.47], [9.103, 8.836, 6.43], [4.872, 8.238, 11.29], [0.365, 1.889, 9.391], [10.342, 3.314, 7.328], [7.672, 7.281, 13.182], [5.595, 2.972, 13.617], [9.23, 7.217, 6.244], [3.872, 3.041, 10.894], [0.694, 8.466, 13.84], [4.365, 4.438, 10.191], [9.172, 4.487, 9.368], [9.87, 1.336, 10.562], [4.172, 0.146, 9.286], [3.261, 7.01, 13.372], [6.76, 4.163, 10.193], [0.542, 5.633, 11.528], [0.492, 8.209, 12.215], [0.5, 7.188, 10.982], [7.96, 9.428, 8.524], [-0.138, 1.658, 12.024], [9.844, 10.277, 10.146], [6.523, 4.466, 6.032], [3.907, 4.44, 5.895], [3.986, 0.092, 6.141], [8.83, 9.056, 9.913], [1.427, 7.761, 6.066], [8.323, 10.082, 7.098], [2.353, 3.425, 11.422], [0.832, 3.766, 13.436], [5.176, 6.732, 6.133], [1.083, 5.178, 8.719], [6.45, 5.825, 8.251], [5.37, 0.556, 8.28], [7.183, 1.68, 19.251], [5.522, 0.311, 19.713], [7.229, 4.167, 21.54], [9.4, 1.621, 14.829], [5.66, 9.455, 17.775], [7.35, 5.451, 17.43], [7.23, 7.948, 22.919], [0.235, 6.701, 21.338], [3.73, 4.173, 21.55], [5.48, 5.284, 21.823], [3.728, 7.951, 22.925], [1.66, 7.624, 18.642], [5.48, 0.04, 21.832], [0.23, 4.172, 21.549], [8.98, 1.402, 23.312], [8.936, 2.714, 19.102], [1.979, 1.407, 23.319], [3.73, 2.703, 22.943], [5.48, 1.404, 23.31], [0.204, 6.283, 19.098], [7.305, 6.499, 19.153], [5.576, 2.856, 19.053], [1.98, 9.099, 23.356], [1.98, 3.852, 23.362], [5.965, 4.546, 13.659], [3.745, 2.557, 17.255], [8.976, 3.847, 23.361], [0.233, 9.426, 21.54], [3.722, 1.454, 21.356], [4.095, 8.268, 18.394], [1.978, 6.657, 23.303], [0.084, 5.04, 17.584], [7.228, 1.449, 21.354], [7.289, 0.275, 17.748], [6.951, 2.098, 13.806], [5.458, 5.755, 19.581], [8.971, 0.203, 19.744], [7.578, 0.87, 15.45], [8.931, 5.509, 19.778], [3.718, 6.702, 21.339], [8.857, 9.459, 18.151], [0.232, 7.949, 22.924], [5.482, 9.095, 23.351], [1.98, 0.045, 21.837], [7.23, 9.422, 21.533], [5.59, 0.182, 15.866], [10.115, 7.764, 14.749], [3.728, 9.426, 21.54], [2.302, 9.432, 18.188], [0.23, 2.702, 22.944], [3.828, 1.73, 19.201], [8.981, 6.652, 23.291], [0.216, 1.587, 19.175], [8.98, 5.283, 21.823], [1.979, 5.289, 21.828], [3.555, 6.426, 19.055], [0.299, 10.273, 18.009], [5.483, 3.849, 23.362], [9.302, 7.51, 18.089], [2.143, 10.043, 16.29], [5.478, 6.655, 23.29], [0.232, 1.454, 21.357], [7.23, 2.7, 22.94], [1.953, 5.364, 19.734], [9.032, 9.99, 16.2], [8.978, 9.092, 23.349], [0.059, 2.195, 17.167], [0.312, 0.518, 15.915], [8.981, 0.039, 21.832], [1.923, 2.64, 19.059], [7.228, 6.696, 21.336], [3.672, 1.017, 15.826], [8.283, 6.895, 15.57], [4.63, 7.032, 14.192], [4.607, 2.746, 14.887], [0.71, 10.088, 14.016], [3.578, 5.365, 17.406], [1.938, 1.368, 13.034], [9.24, 3.302, 13.655], [6.265, 8.234, 16.255], [5.477, 4.066, 16.875], [2.126, 7.777, 14.212], [6.684, 5.726, 12.226], [8.85, 4.673, 15.162], [3.948, 0.212, 17.801], [1.85, 3.787, 16.87], [8.919, 3.808, 17.132], [7.293, 2.538, 16.702], [2.114, 0.199, 19.727], [5.115, 9.027, 14.569], [7.066, 8.457, 18.875], [1.867, 1.908, 15.225]]}, "notes_on_the_results": {"known_limit": "Where our DFT code holds a lanthanide's 4f shell in the core, it uses pslibrary's PAW files with an added f projector. That projector was set by agreement with VASP, so a repeat in VASP isn't wholly independent. "}, "run_times": ["melt and quench of 2 cells with the learned potential PET-MAD, 64 runs (164 atoms): 2,757 to 4,960 s each on 4 vCPUs (AMD EPYC, Intel Xeon).", "r²SCAN relaxation in our DFT code, 127 runs (164 atoms): 118 to 1,465 s each on 16 vCPUs (AMD EPYC, Intel Xeon).", "HSE06 single point in our DFT code, 4 runs (164 atoms): 840 to 1,235 s each on 16 vCPUs (Intel Xeon)."]}